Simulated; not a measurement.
{"formula": "MnCu4Zn", "space_group": "C2/m", "property": "relaxed structure and formation energy", "method": {"name": "r²SCAN", "program": "dft", "known_error": "On magnetic metals in our tests, it missed measured formation enthalpies by 0.08 eV per atom and volumes by 2% on average. Its competing phases and elements may have used any of our builds. Put on one zero, their energies agreed within 0.13 meV per atom in nine of ten, but about one magnetic run in fifty ended in another state."}, "notes": ["A learned potential took the relaxation's first steps, and DFT finished it. No distortion of lower symmetry was looked for, except any that an order of spins or orbitals brings, so the crystal may be unstable against one.", "The hull is built from a list of measured and predicted phases of these elements, in the same method. Most of those were relaxed by a learned potential and then loosely by DFT, which in a few left the potential's cell as it was.", "In our tests the cohesive energies of 22 transition metals missed by 0.4 eV per atom on average, and a compound carries its elements' errors in proportion.", "The states at the Fermi level are averaged over about 0.1 eV.", "A label such as Cu1 counts that element's sites, in the structure's order.", "The formation energy is relative to antiferromagnetic δ-Mn (lower in r²SCAN than its usual form), fcc Cu and hcp Zn.", "Our list of phases has no other structure of this formula, so none was compared.", "r²SCAN can give a metal moments that are too large, or that the real one lacks, and can choose the wrong order."], "values": {"formation_energy_eV_per_atom": -0.047, "energy_above_hull_meV_per_atom": 33, "cohesive_energy_eV_per_atom": 3.43, "band_gap_eV": 0.0, "states_at_fermi_level_per_eV_per_atom": 0.28, "unenhanced_sommerfeld_coefficient_mJ_per_K2_per_mol_of_atoms": 0.65, "density_g_per_cm3": 8.43, "volume_Å3_per_atom": 12.3, "magnetic_order": "antiferromagnetic", "kind_of_order_is_decided_in_this_method": true, "net_moment_μB_per_formula_unit": 0.0, "dimensions_of_bonding": 3, "is_polar": false, "nearest_neighbours_Å": {"Cu–Cu": 2.54, "Cu–Zn": 2.57, "Mn–Cu": 2.58}, "neighbours": {"Mn": "10 Cu (8 at 2.58 and 2 at 2.62 Å) and 2 Zn at 2.66 Å [cuboctahedron]", "Cu1": "7 Cu at 2.54 to 2.66 Å, 2 Zn at 2.57 Å and 3 Mn (2 at 2.58 and 1 at 2.62 Å) [cuboctahedron]", "Cu2": "7 Cu (4 at 2.54, 2 at 2.66 and 1 at 2.69 Å), 2 Mn at 2.58 Å and 3 Zn (2 at 2.59 and 1 at 2.60 Å) [cuboctahedron]", "Zn": "10 Cu (4 at 2.57, 4 at 2.59 and 2 at 2.60 Å) and 2 Mn at 2.66 Å [cuboctahedron]"}, "lowest_mixture_of_other_formulas": [{"formula": "Cu3Zn", "space_group": "Pm-3m", "share_of_atoms": 0.667, "formation_energy_eV_per_atom": -0.076, "structure_is_by_analogy": true}, {"formula": "Mn2Cu", "space_group": "I4/mmm", "share_of_atoms": 0.214, "formation_energy_eV_per_atom": -0.118, "structure_is_from": "our own calculations"}, {"formula": "MnCu4", "space_group": "I4/m", "share_of_atoms": 0.119, "formation_energy_eV_per_atom": -0.036, "structure_is_by_analogy": true}], "energy_above_that_mixture_meV_per_atom": 33}, "structure": {"cell": {"a": 4.427, "b": 7.879, "c": 4.396, "beta": 105.71}, "sites": [["Mn", "2a", 0, 0, 0], ["Cu", "4g", 0, 0.3322, 0], ["Cu", "4h", 0, 0.1704, 0.5], ["Zn", "2d", 0, 0.5, 0.5]], "relaxed_in": "r²SCAN", "before_relaxation": {"source": "a calculated one from the Alexandria database", "space_group": "C2/m", "cell": {"a": 4.48, "b": 7.847, "c": 4.482, "beta": 106.12}, "sites": [["Mn", "2a", 0, 0, 0], ["Cu", "4g", 0, 0.3316, 0], ["Cu", "4h", 0, 0.1679, 0.5], ["Zn", "2d", 0, 0.5, 0.5]]}}, "run_times": {"relaxation_and_ground_state": ["The learned potential PET-OMat, first guess at the structure, which DFT may not use (6 atoms): 10 s on 4 vCPUs (AMD EPYC).", "r²SCAN single point, 3 runs (6 atoms, spin-polarised): from 10 s (135 k-points) to 17 s (8×8×8 k-mesh, light settings) on 4 vCPUs (AMD EPYC), summing to 43 s.", "r²SCAN single point, 8 runs (spin-polarised): from 12 s (12 atoms, 256 k-points, light settings) to 52 s (12 atoms, 675 k-points) on 16 vCPUs (AMD EPYC), summing to 2.9 min.", "r²SCAN relaxation, 4 runs (spin-polarised): from 17 s (6 atoms, 525 k-points, 6 steps) to 44 s (12 atoms, 675 k-points, 4 steps) on 16 vCPUs (AMD EPYC), summing to 1.8 min.", "r²SCAN single point with band energies (12 atoms, 675 k-points, bands at 446 k-points, spin-polarised): 78 s on 16 vCPUs (AMD EPYC).", "Together these used 99 vCPU-minutes."]}}